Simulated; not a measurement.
{"material": "Mo₀.₂₅W₀.₇₅Te₂ on WSeS", "family": "stacked monolayers of transition-metal dichalcogenides", "design": {"first": "WSeS", "second": "Mo0.25W0.75Te2"}, "what": "The band offsets of one monolayer on another. The barrier for an electron is the second sheet's conduction edge less the first's, and for a hole the first's valence edge less the second's. Where a sheet's two faces are of different elements, the one named last faces the other sheet. A polar sheet's free structure may be given either way up. No sheet's stability was tested. Structures are Cartesian, in Å.", "method": "Each free sheet is relaxed in r²SCAN+rVV10 within its structure type, after a rough relaxation in PBEsol. Its band edges against the vacuum are HSE06's, with r²SCAN's shift by spin–orbit coupling. A slightly strained common cell, relaxed in r²SCAN+rVV10, adds the dipole that joining makes. It stands for a twisted or incommensurate stack, on which the spacing and binding depend. The sheets' mixing of states and screening of each other are left out, as are excitons, and an alloy is one ordered cell. All is in VASP, without spin polarisation.", "check_against_measurements": {"summary": "Five measured barriers for electrons, all between dichalcogenides of Mo, W or Pt, were missed by 0.07 eV on average, and the difference between two that share a sheet by 0.13 eV, against 0.29 for predicting no change. Three are differences of excitons' energies that neglect their binding, so are probably too small (Baranowski 2017, Catanzaro 2023, Zhao 2024), one is converted from a valence offset (Li 2021, with Goryca 2019's gaps), and the only one from tunnelling spectra was missed by 0.26 eV (Zhang 2025). No polar sheet, no sheet of Zr, Hf or Pd, and no gap or binding energy was checked.", "properties": {"barrier for electrons": {"bar": "missed, with only five measured junctions and four independent changes, where it asks for six of each (their error in a change was 0.13 eV, against 0.29 for predicting none)", "least_change_taken_as_resolved": "0.3 eV"}}, "failed": {"barrier for holes": "an error in a change of 1.12 eV, against a bar of 0.35 and 1.07 for predicting no change, mostly through three doubtful measurements among nine"}}, "warnings": ["The telluride alloy is in its prismatic form. Grown crystals with over about 8% of W are distorted semimetals instead (Rhodes et al., arXiv:1610.02480)."], "first": {"name": "WSeS", "formula": "WSeS", "structure_type": "trigonal prisms, like MoS₂", "edges_against_the_facing_vacuum_eV": {"r2SCAN": {"valence": -5.966, "conduction": -4.127}, "HSE06": {"valence": -6.168, "conduction": -3.981}, "HSE06_with_spin_orbit_shift": {"valence": -5.938, "conduction": -4.034}}, "edges_in_this_cell's_zone": ["K", "K"], "gap_eV": 1.904, "least_direct_gap_eV": 1.904, "vacuum_rise_from_far_to_facing_side_eV": 0.709, "before_relaxing": {"symbols": ["S", "W", "Se"], "cell": [[3.1702, 0.0, 0.0], [-1.5851, 2.745474, 0.0], [0.0, 0.0, 17.387262]], "positions": [[0.0, 1.830316, 7.0], [0.0, 0.0, 8.583144], [0.0, 1.830316, 10.387262]]}, "relaxed": {"symbols": ["S", "W", "Se"], "cell": [[3.237731, 0.0, 0.0], [-1.618866, 2.803957, 0.0], [0.0, 0.0, 17.230382]], "positions": [[-0.0, 1.869305, 7.0], [-0.0, 0.0, 8.529773], [-0.0, 1.869305, 10.230382]]}}, "second": {"name": "Mo0.25W0.75Te2", "formula": "MoW3Te8", "structure_type": "trigonal prisms, with the metals ordered in a 2×2 cell", "edges_against_the_facing_vacuum_eV": {"r2SCAN": {"valence": -4.885, "conduction": -3.723}, "HSE06": {"valence": -5.062, "conduction": -3.582}, "HSE06_with_spin_orbit_shift": {"valence": -4.825, "conduction": -3.601}}, "edges_in_this_cell's_zone": ["K", "K"], "gap_eV": 1.223, "least_direct_gap_eV": 1.223, "vacuum_rise_from_far_to_facing_side_eV": -0.0, "before_relaxing": {"symbols": ["Te", "Mo", "Te", "Te", "W", "Te", "Te", "W", "Te", "Te", "W", "Te"], "cell": [[7.1788, 0.0, 0.0], [-3.5894, 6.217023, 0.0], [0.0, 0.0, 17.58497]], "positions": [[0.0, 2.072341, 7.0], [0.0, 0.0, 8.792485], [0.0, 2.072341, 10.58497], [-1.7947, 5.180853, 7.0], [-1.7947, 3.108512, 8.792485], [-1.7947, 5.180853, 10.58497], [3.5894, 2.072341, 7.0], [3.5894, 0.0, 8.792485], [3.5894, 2.072341, 10.58497], [1.7947, 5.180853, 7.0], [1.7947, 3.108512, 8.792485], [1.7947, 5.180853, 10.58497]]}, "relaxed": {"symbols": ["Te", "Mo", "Te", "Te", "W", "Te", "Te", "W", "Te", "Te", "W", "Te"], "cell": [[7.085691, 0.0, 0.0], [-3.542846, 6.136389, 0.0], [0.0, 0.0, 17.596653]], "positions": [[-0.0, 2.044153, 7.0], [-0.0, 0.0, 8.798326], [-0.0, 2.044153, 10.596653], [-1.772557, 5.114312, 7.0], [-1.767593, 3.070406, 8.798326], [-1.772557, 5.114312, 10.596653], [3.542846, 2.045463, 7.002985], [-0.0, 6.131966, 8.798326], [3.542846, 2.045463, 10.593668], [1.772557, 5.114312, 7.0], [1.767593, 3.070406, 8.798326], [1.772557, 5.114312, 10.596653]]}}, "alignment": "type II, with electrons in WSeS and holes in Mo₀.₂₅W₀.₇₅Te₂, 0.88 eV apart", "barriers_from_first_into_second_eV": {"electron": 0.338, "hole": -1.019}, "stack": {"principal_strains": [[0.0021, 0.0021], [-0.0021, -0.0021]], "spacing_A": 3.632, "rigid_binding_meV_per_A2": 17.59, "rise_of_second_sheet_by_the_dipole_eV": -0.095, "before_relaxing": {"symbols": ["S", "W", "Se", "S", "W", "Se", "S", "W", "Se", "S", "W", "Se", "S", "W", "Se", "S", "W", "Se", "S", "W", "Se", "S", "W", "Se", "S", "W", "Se", "S", "W", "Se", "S", "W", "Se", "S", "W", "Se", "S", "W", "Se", "S", "W", "Se", "S", "W", "Se", "S", "W", "Se", "S", "W", "Se", "S", "W", "Se", "S", "W", "Se", "Te", "Mo", "Te", "Te", "W", "Te", "Te", "W", "Te", "Te", "W", "Te", "Te", "Mo", "Te", "Te", "W", "Te", "Te", "W", "Te", "Te", "W", "Te", "Te", "Mo", "Te", "Te", "W", "Te", "Te", "W", "Te", "Te", "W", "Te", "Te", "Mo", "Te", "Te", "W", "Te", "Te", "W", "Te", "Te", "W", "Te"], "cell": [[14.142192, 0.0, 0.0], [-7.071095, 12.247498, 0.0], [0.0, 0.0, 24.319035]], "positions": [[9.304073, 1.074342, 10.230382], [11.164889, 1.28921, 8.700609], [9.304073, 1.074342, 7.0], [8.931911, 4.297368, 10.230382], [10.792726, 4.512236, 8.700609], [8.931911, 4.297368, 7.0], [6.32677, 2.363553, 10.230382], [8.187585, 2.578421, 8.700609], [6.32677, 2.363553, 7.0], [3.721629, 0.429737, 10.230382], [5.582444, 0.644605, 8.700609], [3.721629, 0.429737, 7.0], [5.954607, 5.586578, 10.230382], [7.815422, 5.801446, 8.700609], [5.954607, 5.586578, 7.0], [3.349466, 3.652763, 10.230382], [5.210282, 3.867631, 8.700609], [3.349466, 3.652763, 7.0], [0.744326, 1.718947, 10.230382], [2.605141, 1.933815, 8.700609], [0.744326, 1.718947, 7.0], [5.210282, 12.03263, 10.230382], [0.0, 0.0, 8.700609], [5.210282, 12.03263, 7.0], [5.582444, 8.809604, 10.230382], [7.44326, 9.024472, 8.700609], [5.582444, 8.809604, 7.0], [2.977304, 6.875789, 10.230382], [4.838119, 7.090657, 8.700609], [2.977304, 6.875789, 7.0], [0.372163, 4.941973, 10.230382], [2.232978, 5.156841, 8.700609], [0.372163, 4.941973, 7.0], [11.909214, 3.008158, 10.230382], [-0.372163, 3.223026, 8.700609], [11.909214, 3.008158, 7.0], [2.605141, 10.098814, 10.230382], [4.465956, 10.313682, 8.700609], [2.605141, 10.098814, 7.0], [0.0, 8.164999, 10.230382], [1.860815, 8.379867, 8.700609], [0.0, 8.164999, 7.0], [-2.605141, 6.231183, 10.230382], [-0.744326, 6.446051, 8.700609], [-2.605141, 6.231183, 7.0], [-0.372163, 11.388025, 10.230382], [1.488652, 11.602893, 8.700609], [-0.372163, 11.388025, 7.0], [-2.977303, 9.454209, 10.230382], [-1.116488, 9.669077, 8.700609], [-2.977303, 9.454209, 7.0], [8.559748, 7.520394, 10.230382], [-3.721629, 7.735262, 8.700609], [8.559748, 7.520394, 7.0], [-5.954607, 10.743419, 10.230382], [-4.093792, 10.958288, 8.700609], [-5.954607, 10.743419, 7.0], [-1.458906, 5.273778, 17.319035], [-3.225548, 6.293749, 15.520709], [-1.458906, 5.273778, 13.722382], [2.078906, 5.273777, 17.319035], [0.310001, 6.289335, 15.520709], [2.078906, 5.273777, 13.722382], [10.916644, 2.211249, 17.31605], [2.073951, 3.234081, 15.520709], [10.916644, 2.211249, 13.725367], [0.31, 2.209942, 17.319035], [-1.453952, 3.234081, 15.520709], [0.31, 2.209942, 13.722382], [5.61219, 5.273778, 17.319035], [3.845548, 6.293749, 15.520709], [5.61219, 5.273778, 13.722382], [9.150002, 5.273777, 17.319035], [7.381097, 6.289335, 15.520709], [9.150002, 5.273777, 13.722382], [3.845548, 2.211249, 17.31605], [9.145047, 3.234081, 15.520709], [3.845548, 2.211249, 13.725367], [7.381096, 2.209942, 17.319035], [5.617144, 3.234081, 15.520709], [7.381096, 2.209942, 13.722382], [-4.994454, 11.397527, 17.319035], [0.31, 0.17, 15.520709], [-4.994454, 11.397527, 13.722382], [-1.456642, 11.397526, 17.319035], [-3.225547, 12.413084, 15.520709], [-1.456642, 11.397526, 13.722382], [7.381096, 8.334998, 17.31605], [-1.461596, 9.35783, 15.520709], [7.381096, 8.334998, 13.725367], [-3.225548, 8.333691, 17.319035], [-4.9895, 9.35783, 15.520709], [-3.225548, 8.333691, 13.722382], [2.076642, 11.397527, 17.319035], [7.381096, 0.17, 15.520709], [2.076642, 11.397527, 13.722382], [5.614454, 11.397526, 17.319035], [3.845549, 12.413084, 15.520709], [5.614454, 11.397526, 13.722382], [0.31, 8.334998, 17.31605], [5.6095, 9.35783, 15.520709], [0.31, 8.334998, 13.725367], [3.845548, 8.333691, 17.319035], [2.081597, 9.35783, 15.520709], [3.845548, 8.333691, 13.722382]]}, "relaxed": {"symbols": ["S", "W", "Se", "S", "W", "Se", "S", "W", "Se", "S", "W", "Se", "S", "W", "Se", "S", "W", "Se", "S", "W", "Se", "S", "W", "Se", "S", "W", "Se", "S", "W", "Se", "S", "W", "Se", "S", "W", "Se", "S", "W", "Se", "S", "W", "Se", "S", "W", "Se", "S", "W", "Se", "S", "W", "Se", "S", "W", "Se", "S", "W", "Se", "Te", "Mo", "Te", "Te", "W", "Te", "Te", "W", "Te", "Te", "W", "Te", "Te", "Mo", "Te", "Te", "W", "Te", "Te", "W", "Te", "Te", "W", "Te", "Te", "Mo", "Te", "Te", "W", "Te", "Te", "W", "Te", "Te", "W", "Te", "Te", "Mo", "Te", "Te", "W", "Te", "Te", "W", "Te", "Te", "W", "Te"], "cell": [[14.142192, 0.0, 0.0], [-7.071095, 12.247498, 0.0], [0.0, 0.0, 24.463058]], "positions": [[9.304259, 1.074574, 10.231836], [11.163979, 1.291872, 8.699171], [9.30438, 1.074104, 7.001278], [8.930618, 4.290896, 10.225935], [10.792502, 4.511785, 8.700764], [8.9321, 4.296933, 7.000972], [6.321827, 2.364986, 10.226646], [8.186392, 2.576372, 8.699506], [6.326487, 2.36359, 7.001025], [3.72305, 0.429022, 10.233224], [5.582095, 0.644855, 8.700477], [3.721727, 0.429651, 7.002151], [5.958311, 5.589689, 10.219007], [7.817957, 5.801246, 8.698623], [5.955061, 5.586787, 7.0], [3.347984, 3.655359, 10.230261], [5.209014, 3.868663, 8.698858], [3.349224, 3.652849, 7.001241], [0.748692, 1.715118, 10.221507], [2.607515, 1.93345, 8.699986], [0.744304, 1.719063, 7.001131], [5.20703, 12.038513, 10.222713], [-0.00036, -0.000969, 8.699197], [5.210152, 12.032126, 7.001337], [5.583962, 8.809709, 10.232275], [7.443039, 9.022867, 8.699987], [5.58253, 8.809973, 7.001991], [2.976356, 6.874012, 10.230496], [4.83875, 7.092027, 8.699796], [2.978244, 6.875881, 7.001975], [0.372569, 4.942244, 10.23128], [2.231873, 5.156986, 8.699863], [0.371808, 4.941799, 7.001801], [11.911853, 3.01056, 10.229204], [-0.3707, 3.223436, 8.70026], [11.90973, 3.00855, 7.001537], [2.604932, 10.09547, 10.230152], [4.465645, 10.313266, 8.701326], [2.605947, 10.098106, 7.001853], [-0.003783, 8.162389, 10.21817], [1.861263, 8.378815, 8.699513], [1.6e-05, 8.164785, 7.000028], [-2.607496, 6.233993, 10.230395], [-0.745763, 6.444367, 8.69931], [-2.605678, 6.230511, 7.002198], [-0.365975, 11.387845, 10.226104], [1.491282, 11.602072, 8.699579], [-0.371998, 11.388924, 7.00144], [-2.975796, 9.458489, 10.227579], [-1.116361, 9.670278, 8.698031], [-2.977054, 9.455135, 7.00128], [8.562757, 7.519874, 10.229661], [-3.720851, 7.737233, 8.699864], [8.560478, 7.520636, 7.001108], [-5.95884, 10.739789, 10.227852], [-4.094195, 10.958992, 8.700972], [-5.954129, 10.743581, 7.001871], [-1.458971, 5.273951, 17.462808], [-3.224235, 6.293378, 15.662699], [-1.459381, 5.272735, 13.855493], [2.07946, 5.273935, 17.462205], [0.310046, 6.286549, 15.660405], [2.080412, 5.274235, 13.854267], [10.916294, 2.210868, 17.458687], [2.073225, 3.235101, 15.660239], [10.914888, 2.210026, 13.860408], [0.309986, 2.209326, 17.462738], [-1.456046, 3.234924, 15.661864], [0.305938, 2.21352, 13.862496], [5.611706, 5.273746, 17.46267], [3.843844, 6.294653, 15.661672], [5.60843, 5.271289, 13.864599], [9.150333, 5.27427, 17.46247], [7.380364, 6.289998, 15.660814], [9.152564, 5.278939, 13.859569], [3.845285, 2.211686, 17.458883], [9.144145, 3.234972, 15.661102], [3.846355, 2.209102, 13.859321], [7.381391, 2.209112, 17.462674], [5.617615, 3.231747, 15.661393], [7.385446, 2.209448, 13.858156], [-4.99511, 11.397282, 17.462609], [0.311354, 0.170015, 15.661639], [-4.99029, 11.401035, 13.857442], [-1.455824, 11.397606, 17.462468], [3.844311, 0.16569, 15.662783], [-1.461445, 11.39887, 13.858493], [7.38144, 8.33503, 17.458589], [-1.465123, 9.358127, 15.661215], [7.378214, 8.337342, 13.859316], [-3.225897, 8.333119, 17.462674], [-4.989318, 9.357805, 15.659184], [-3.226361, 8.327712, 13.857269], [2.076104, 11.398033, 17.462529], [7.381043, 0.169903, 15.660875], [2.074615, 11.399117, 13.855596], [5.615173, 11.398025, 17.462435], [10.91515, 0.16401, 15.66026], [5.617646, 11.392752, 13.862027], [0.30988, 8.335017, 17.458828], [5.607489, 9.356228, 15.662402], [0.313199, 8.337096, 13.868991], [3.845313, 8.332758, 17.463058], [2.084193, 9.35965, 15.661625], [3.845763, 8.334528, 13.85483]]}}, "run_times": ["r²SCAN+rVV10 relaxation of a free sheet in VASP, on 10×10 k-points (3 atoms): 328 s on 16 vCPUs (Intel Xeon).", "r²SCAN and HSE06 bands of a free sheet in VASP, on 18×18 k-points (3 atoms): 591 s on 16 vCPUs (AMD EPYC).", "r²SCAN bands of a free sheet with spin–orbit coupling in VASP, on 36×36 k-points (3 atoms): 524 s on 16 vCPUs (AMD EPYC).", "r²SCAN+rVV10 relaxation of a free sheet in VASP, on 5×5 k-points (12 atoms): 1,601 s on 16 vCPUs (AMD EPYC).", "r²SCAN and HSE06 bands of a free sheet in VASP, on 6×6 k-points (12 atoms): 385 s on 60 vCPUs (Intel Xeon).", "r²SCAN bands of a free sheet with spin–orbit coupling in VASP, on 6×6 k-points (12 atoms): 180 s on 60 vCPUs (Intel Xeon).", "r²SCAN+rVV10 search for the stack's spacing in VASP, on 2×2 k-points (105 atoms): 2,492 s on 60 vCPUs (Intel Xeon).", "r²SCAN+rVV10 relaxation of the stack in VASP, on 2×2 k-points (105 atoms): 2,563 s on 60 vCPUs (Intel Xeon).", "r²SCAN+rVV10 energy and dipole of the stack in VASP, on 2×2 k-points (105 atoms): 1,324 s on 60 vCPUs (Intel Xeon).", "r²SCAN+rVV10 energy and dipole of the stack's lower sheet in VASP, on 2×2 k-points (57 atoms): 727 s on 60 vCPUs (Intel Xeon).", "r²SCAN+rVV10 energy and dipole of the stack's upper sheet in VASP, on 2×2 k-points (48 atoms): 898 s on 60 vCPUs (Intel Xeon)."]}